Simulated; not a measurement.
{"material": "P4/mmm CoPt(101) on Pm-3m HoTl(111)", "family": "joints between two conductors", "design": {"substrate": "HoTl", "film": "CoPt", "fit": 1}, "method": "One abrupt interface between two stoichiometric slabs in vacuum, at 0 K, with the film strained to the substrate. Each crystal was relaxed beforehand in r²SCAN+rVV10 in VASP. The learned potential PET-MAD ranked its faces and endings, and with D3 chose the arrangement, and but for a ferromagnet set the film's thinning and inner displacements and each slab's far face, which DFT holds as they are. r²SCAN+rVV10 in our DFT code (PAW, 480 eV, dipole correction) relaxed up to 6 Å on each side of the interface, and the same atoms of each slab alone, for up to three pairs of endings. The values are those of the pair with the highest work of separation less what its two cuts cost in the potential.", "check_against_measurements": {"summary": "The works were compared with published values for 30 pairs. The 6 pairs of solid elements, whose values rest on estimated surface energies, were 0.27 J/m² off (root mean square), but the 24 of a metal on a carbide, nitride or boride, mostly measured as liquid drops and then raised by 28% (the median by which the solid metals' calculated surface energies exceed their liquids' measured surface tensions), were 1.3 J/m² too high on average, and their differences hardly beat predicting none (1.15 against 1.26 J/m²). The work functions of 41 faces, nearly all of elements, were 0.31 eV off, and 0.11 eV too low on average. Works between other compounds, and the distance, are unchecked. About a fifth of the library was added after this comparison: most of its magnets, ordered alloys and semimetals, every crystal of over 24 atoms, and those with Pr, Nd or a noble gas.", "properties": {"work of separation": {"bar": "missed, with an error in a change of 1.18 J/m², against a bar of 0.45 and 1.44 for predicting no change", "least_change_taken_as_resolved": "1.45 J/m²"}, "contact potential": {"bar": "missed, with an error in a change of 0.41 eV, against a bar of 0.30 and 0.82 for predicting no change", "least_change_taken_as_resolved": "0.45 eV"}}}, "known_limit": "Where our DFT code holds a lanthanide's 4f shell in the core, it uses pslibrary's PAW files with an added f projector. That projector was set by agreement with VASP, so a repeat in VASP isn't wholly independent. Where a line on other endings gives only their values, their warnings weren't printed. Such an ending may have a field, charge in its bands, next to no gap or rearranged atoms, as about half of those in a test of junctions did.", "warnings": ["The 4f electrons of Ho are held in the core, as for a trivalent atom.", "Nothing tests whether the two crystals would react, or whether this interface could be grown. Other faces, endings or oxygen contents can give very different values."], "substrate": {"formula": "HoTl", "space_group": "Pm-3m", "lattice_lengths_A": [3.731, 3.731, 3.731], "face": "(111)", "cells_in_the_ending": 1, "outer_planes_before_relaxing": "Ho, Tl at 1.1 Å, Ho at 2.2 Å", "bare_work_function_eV": 2.97}, "film": {"formula": "CoPt", "space_group": "P4/mmm", "lattice_lengths_A": [2.672, 2.672, 3.711], "face": "(101)", "cells_in_the_ending": 1, "outer_planes_before_relaxing": "CoPt, CoPt at 2.2 Å", "bare_work_function_eV": 5.15}, "fit": "2 cells of CoPt(101) on 1 of HoTl(111), with [1-1-1] along [10-1], in 24.1 Å² and 36 atoms; the film is strained by −0.1% and −1.3% in the plane and +0.7% along its normal", "values": {"work_of_separation_J_per_m2": 3.23, "shortest_distance_across_A": 2.7, "contact_potential_eV": 2.18}, "standard_errors": {}, "definitions": {"work_of_separation_J_per_m2": "The energy to part the interface into two relaxed slabs, with the film still strained.", "shortest_distance_across_A": "The shortest distance between an atom of the substrate and one of the film.", "contact_potential_eV": "The film's work function less the substrate's, on the bare faces that join."}, "search": ["the learned potential PET-MAD, with D3's dispersion, relaxed 32 placings of 2 pairs of endings, and has a work of separation of 3.16 J/m² for this one", "HoTl ends, before relaxing and in one cell of its face, in Ho, Tl at 1.1 Å, Ho at 2.2 Å", "CoPt ends, before relaxing and in one cell of its face, in CoPt, CoPt at 2.2 Å", "the potential has no spin, and was given Y in place of Ho and Ni in place of Co", "in the search, ferromagnetic CoPt kept its bulk's structure throughout"], "other_endings": ["in the same DFT with HoTl ending in Tl, Ho at 1.1 Å, Tl at 2.2 Å, which ranks 0.38 J/m² behind: contact potential +0.96 eV and work of separation 2.85 J/m²"], "bonding": "shortest distance across 2.70 Å (Pt–Ho, the film's atom first); contacts within 1.17 times their covalent radii and 0.7 Å of both atoms' shortest: Pt–Ho 20.7 per nm² at 2.70–3.27 Å, Co–Ho 8.3 per nm² at 2.70 Å, Pt–Tl 8.3 per nm² at 2.89–3.23 Å, Co–Tl 8.3 per nm² at 3.01–3.02 Å", "structure": {"cell_A": [[5.276, 0.0, 0.0], [-2.638, 4.57, 0.0], [0.0, 0.0, 38.4]], "symbols": "Tl Ho Tl Ho Tl Ho Tl Ho Tl Ho Tl Ho Co Pt Co Pt Co Pt Co Pt Co Pt Co Pt Co Pt Co Pt Co Pt Co Pt Co Pt Co Pt", "substrate_atoms": 12, "positions_from_the_learned_potential_A": [[0.0, 3.05, 6.86], [2.64, 1.52, 7.82], [5.27, 0.0, 8.7], [-0.0, 3.04, 10.06], [2.64, 1.53, 11.11], [-2.64, 4.57, 12.24], [0.0, 3.05, 13.31], [2.63, 1.52, 14.55], [2.64, 4.57, 15.4], [-0.01, 3.03, 16.66], [2.68, 1.53, 18.08], [-2.63, 4.56, 18.51], [0.0, 1.49, 31.54], [2.64, 1.49, 31.54], [1.35, 2.27, 29.36], [-2.61, 4.55, 29.36], [2.7, 3.05, 27.17], [1.38, 0.76, 27.17], [0.1, 1.54, 24.99], [2.73, 1.54, 24.99], [1.45, 2.32, 22.81], [0.13, 0.04, 22.81], [4.12, 0.82, 20.62], [1.48, 0.82, 20.62], [-1.32, 3.77, 31.54], [1.32, 3.77, 31.54], [0.03, 4.55, 29.36], [-1.29, 2.27, 29.36], [4.02, 0.76, 27.17], [0.06, 3.05, 27.17], [-1.22, 3.83, 24.99], [1.42, 3.83, 24.99], [2.77, 0.04, 22.81], [-1.19, 2.32, 22.81], [2.8, 3.1, 20.62], [0.16, 3.1, 20.62]], "relaxed_positions_A": [[0.0, 3.05, 6.86], [2.64, 1.52, 7.82], [5.27, 0.0, 8.7], [-0.0, 3.04, 10.06], [2.64, 1.53, 11.11], [-2.64, 4.57, 12.24], [0.0, 3.05, 13.31], [2.65, 1.53, 14.66], [2.66, 4.58, 15.4], [0.04, 3.06, 16.74], [2.71, 1.55, 18.13], [-2.58, 4.58, 18.48], [0.06, 1.52, 31.5], [2.7, 1.52, 31.5], [1.41, 2.3, 29.31], [-2.55, 4.59, 29.31], [2.76, 3.08, 27.13], [1.44, 0.8, 27.13], [0.1, 1.52, 24.98], [2.75, 1.55, 24.95], [1.41, 2.33, 22.77], [0.11, 0.03, 22.79], [4.05, 0.78, 20.72], [1.5, 0.84, 20.65], [-1.26, 3.81, 31.5], [1.38, 3.81, 31.5], [0.09, 4.59, 29.31], [-1.23, 2.3, 29.31], [4.08, 0.8, 27.13], [0.12, 3.08, 27.13], [-1.24, 3.84, 24.98], [1.41, 3.82, 24.94], [2.75, 0.01, 22.77], [-1.16, 2.35, 22.78], [2.73, 3.07, 20.72], [-0.01, 3.02, 19.44]], "largest_force_eV_per_A": 0.042}, "run_times": ["structure search with the learned potential PET-MAD and D3 (36 atoms): 109 s on 16 vCPUs (AMD EPYC).", "r²SCAN+rVV10 relaxation of a slab in our DFT code, 5 runs (12 to 36 atoms): 24 to 1,233 s each on 16 vCPUs (AMD EPYC, Intel Xeon).", "r²SCAN+rVV10 single point of a slab in our DFT code, 5 runs (12 to 36 atoms): 11 to 1,129 s each on 16 vCPUs (AMD EPYC, Intel Xeon)."]}